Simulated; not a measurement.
{"formula": "BaCa4Cu2N4", "space_group": "P4/ncc", "property": "lattice thermal conductivity", "of": {"temperature_K": 600}, "method": {"name": "the phonons' Boltzmann equation with three-phonon, four-phonon and isotope scattering, and wave-like tunnelling between branches, on forces from r²SCAN", "program": "The DFT code, phono3py 4.13 and FourPhonon 1.3, with our own scripts for the force constants", "known_error": "In our test of r²SCAN near 300 K on 44 crystals that are bonded in three dimensions, it lay typically 13% above single crystals' measured values and 50% above polycrystals', and one in ten was off by a factor of 2."}, "notes": ["The conductivity is a mean over directions, for the perfect lattice as it is at 0 K, whether or not that survives to this temperature.", "The force constants were fitted to the forces in 32 randomly displaced supercells, with Born charges found by perturbation theory with r²SCAN.", "The strongest bonds set the cubic forces' share, which says little of a loosely held atom.", "The carriers' medians are weighted by the heat that each mode carries, and that of the free path needn't be the product of the other two. These medians follow whichever modes still carry the heat, so more scattering can raise them.", "Branches are counted from the lowest at each wavevector.", "The phonons' mesh has 75 wavevectors, and a listed mode's share of the heat is that of all its equivalent wavevectors together. The modes nearest Γ also stand for the longer waves that the mesh misses, so their shares, and those of the lowest frequencies, depend on the mesh.", "Tunnelling between branches is in the conductivity, and is left out of the shares of the heat and of the medians.", "Wavevectors q are in the reciprocal axes of the conventional cell."], "caution": "The crystal's structure or ground state is in some doubt; see the notes after the results.", "values": {"conductivity_W_per_m_K": 2.1, "conductivity_by_axis_W_per_m_K": {"a": 1.8, "b": 1.8, "c": 2.6}, "isotopically_pure_conductivity_W_per_m_K": 2.1, "conductivity_in_100_nm_grains_W_per_m_K": 1.7, "conductivity_by_axis_within_one_100_nm_grain_W_per_m_K": {"a": 1.5, "b": 1.5, "c": 2.2}, "frequency_below_which_heat_is_carried_in_100_nm_grains_cm-1": {"50%": 66, "90%": 209}, "percent_of_heat_by_the_lowest_three_branches_in_100_nm_grains": 38, "lattice_thermal_diffusivity_mm2_per_s": 1.0, "isochoric_heat_capacity_MJ_per_m3_K": 2.07, "heat_carriers": {"median_free_path_nm": 12, "median_speed_km_per_s": 2.4, "median_lifetime_ps": 5.3, "percent_of_heat_capacity_that_carries_half_the_heat": 0.97}, "frequency_below_which_heat_is_carried_cm-1": {"50%": 51, "90%": 166}, "percent_of_heat_by_frequency_cm-1": {"0 to 50": 49, "50 to 100": 21, "100 to 150": 17, "150 to 200": 5, "200 to 250": 3, "250 to 300": 1, "over 300": 4}, "percent_of_heat_by_branch": {"1": 28, "2": 15, "3": 6, "4": 3, "5": 3, "6": 3, "7 to 132": 42}, "modes_that_carry_the_most_heat": [{"branch": 1, "at": "q = (1/5, 0, 0)", "equivalent_wavevectors": 4, "frequency_cm-1": 22, "speed_km_per_s": 2.6, "lifetime_ps": 46, "percent_of_heat": 9.4}, {"branch": 1, "at": "q = (1/5, 0, 1/3)", "equivalent_wavevectors": 8, "frequency_cm-1": 34, "speed_km_per_s": 2.8, "lifetime_ps": 12, "percent_of_heat": 5.2}, {"branch": 2, "at": "q = (1/5, 0, 0)", "equivalent_wavevectors": 4, "frequency_cm-1": 25, "speed_km_per_s": 3.0, "lifetime_ps": 18, "percent_of_heat": 4.9}, {"branch": 1, "at": "q = (1/5, 1/5, 0)", "equivalent_wavevectors": 4, "frequency_cm-1": 30, "speed_km_per_s": 2.6, "lifetime_ps": 24, "percent_of_heat": 4.0}, {"branch": 3, "at": "q = (1/5, 0, 0)", "equivalent_wavevectors": 4, "frequency_cm-1": 42, "speed_km_per_s": 4.6, "lifetime_ps": 6.4, "percent_of_heat": 3.9}, {"branch": 2, "at": "q = (0, 0, 1/3)", "equivalent_wavevectors": 2, "frequency_cm-1": 23, "speed_km_per_s": 2.5, "lifetime_ps": 33, "percent_of_heat": 3.8}, {"branch": 1, "at": "q = (0, 0, 1/3)", "equivalent_wavevectors": 2, "frequency_cm-1": 23, "speed_km_per_s": 2.5, "lifetime_ps": 33, "percent_of_heat": 3.8}, {"branch": 2, "at": "q = (1/5, 0, 1/3)", "equivalent_wavevectors": 8, "frequency_cm-1": 37, "speed_km_per_s": 2.5, "lifetime_ps": 7.1, "percent_of_heat": 2.4}], "heat_capacity_weighted_anharmonic_linewidth_percent_of_frequency": 3.6, "cubic_forces_at_classical_thermal_displacements_percent_of_harmonic": 27, "four_phonon_percent_of_heat_carrying_phonons_scattering": 10, "tunnelling_percent_of_conductivity": 23}, "structure": {"origin_choice": 2, "cell": {"a": 8.228, "c": 12.42}, "sites": [["Ba", "4c", 0.25, 0.25, 0.1555], ["Ca", "16g", 0.0839, 0.6306, 0.0877], ["Cu", "8f", 0.097, 0.903, 0.25], ["N", "16g", 0.0693, 0.6245, 0.8963]], "relaxed_in": "r²SCAN", "starting_structure": "a measured one from the Crystallography Open Database"}, "ground_state": {"method": "r²SCAN", "program": "dft", "energy_above_hull_meV_per_atom": 0, "magnetic_order": "none"}, "notes_on_the_results": {"notes": ["The conductivity would be 10% higher without four-phonon scattering, and unchanged in the relaxation-time approximation.", "Our own correction for the longest sound waves, which phono3py's mesh samples poorly, gives 13% of the conductivity.", "The grains' walls are taken to scatter every phonon. The conductivity in grains includes 0.48 W/(m K) of tunnelling, which was calculated again with the walls' scattering added to the modes' widths. The values by axis within one grain include tunnelling.", "Tunnelling isn't calculated again for the mean values without four-phonon scattering and with one isotope of each element, but is held at 0.48 W/(m K).", "By the fitted force constants, the lowest optical mode at Γ is 58 cm⁻¹, moving the atoms mostly along c, with 97% of its kinetic energy on Ba; and the lowest mode of the waves that double the cell, at Z, is 34 cm⁻¹, moving the atoms mostly perpendicular to c, with 34% of its kinetic energy on Ba, 34% on Ca, 20% on Cu and 12% on N. Under 40 cm⁻¹ the fit can be off by tens of cm⁻¹, and can hide a weak instability. A mode can be low because its atoms are heavy, so these shares needn't show which atom is held most loosely.", "A separate calculation of its harmonic spectrum, by frozen waves, found no imaginary mode at its own wavevectors.", "The remaining notes are on the crystal's structure and ground state.", "In r²SCAN, a gap as narrow as this crystal's is often half the real one, or less."]}, "run_times": {"this_property": ["Drawing of randomly displaced supercells: 2 s on 4 vCPUs (AMD EPYC).", "r²SCAN single point, 36 runs: from 90 s (132 atoms, 12 k-points) to 7.8 min (220 atoms, 2×2×2 k-mesh) on 16 vCPUs, summing to 2.4 h.", "r²SCAN DFPT permittivity and Born charges with their ground state (44 atoms, 75 k-points, further k-points of its own for the field's response): 3.4 min on 16 vCPUs (AMD EPYC).", "phono3py and FourPhonon, phonon Boltzmann transport with three-phonon scattering and randomly sampled four-phonon processes, after a fit of force constants to given forces (44 atoms, 75 three-phonon q-points): 4.5 min on 16 vCPUs (AMD EPYC).", "Together these used 40 vCPU-hours."]}}